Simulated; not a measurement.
{"formula": "HC(NH2)2SnI3", "space_group": "Amm2", "property": "Mössbauer parameters", "of": {"nucleus": "119Sn"}, "method": {"name": "r²SCAN", "program": "dft", "known_error": "In our tests its isomer shifts missed 27 measured ones by 0.12 mm/s on average, and its splittings were typically a quarter off, and too large for tin(II)."}, "notes": ["The parameters are for atoms at rest. Velocities are for the γ ray of 23.87 keV. The splitting has the sign of eQVzz, for the excited level's tabulated quadrupole moment Q of −132 mb (Stone, IAEA, INDC(NDS)-0833, 2021).", "The isomer shift is against CaSnO₃ or SnO₂, from the density at the nucleus by a straight line that is fitted to the measured shifts of 27 sites. How well it ranks similar crystals hasn't been tested.", "Spin–orbit coupling is left out, which can move the gradients at and beside Sn and I. In our tests it moved some heavy elements' by next to nothing, and Bi's in Bi₂Se₃ by over half.", "The remaining notes are on the crystal's structure and ground state.", "With spin–orbit coupling a gap in r²SCAN is usually too narrow, so it needn't be nearer the real one than the gap without."], "values": {"sites": {"Sn": {"isomer_shift_mm_per_s": 3.81, "quadrupole_splitting_mm_per_s": -0.31, "Vzz_1e21_V_per_m2": 3.63, "asymmetry": 0.35, "Vzz_axis": "along a (towards a neighbouring I)"}}}, "structure": {"cell": {"a": 6.483, "b": 8.69, "c": 9.141}, "sites": [["Sn", "2a", 0, 0, 0], ["C", "2b", 0.5, 0, 0.475], ["N", "4c", 0.3226, 0, 0.5421], ["H", "2b", 0.5, 0, 0.3562], ["H", "4c", 0.1925, 0, 0.4817], ["H", "4c", 0.3104, 0, 0.6525], ["I", "2b", 0.5, 0, -0.015], ["I", "4d", 0, 0.2431, 0.2781]], "relaxed_in": "r²SCAN", "starting_structure": "a calculated one from the Materials Project"}, "ground_state": {"method": "r²SCAN", "program": "dft", "energy_above_hull_meV_per_atom": 58, "magnetic_order": "none"}, "notes_on_the_results": {"notes": ["By Löwdin's projections, Sn's valence shell holds 1.92 s and 1.72 p electrons, of which the p orbital along the axis of Vzz holds 0.56 electrons, and the two across it 0.58 each on average. These counts move charge from anions to cations, so they compare only between sites with like neighbours, and to about 0.03 electron. In our tests an imbalance of under 0.2 electron followed the gradient poorly. In a few test crystals an s electron was worth about +3.6 mm/s of shift, and a p electron −0.4.", "The remaining notes are on the crystal's structure and ground state.", "At its size, the gap in r²SCAN is typically 20 to 40% too narrow, by our tests, and can be under half the real one."]}, "run_times": {"this_property": ["r²SCAN single point with electric field gradients (12 atoms, 144 k-points): 14 s on 4 vCPUs (AMD EPYC).", "r²SCAN single point (12 atoms, 144 k-points): 20 s on 4 vCPUs (AMD EPYC).", "Together these used 2.3 vCPU-minutes."]}}